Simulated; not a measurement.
{"formula": "Na4ScNp3S8", "space_group": "R-3m", "property": "Bader charges", "method": {"name": "r²SCAN, with Bader's analysis of the density", "program": "our DFT code", "known_error": "In our tests on over 100 crystals, our DFT code's and VASP's mean charges of an element differed by 0.01 e in the median, and by about 0.3 e at most, in perchlorates, where our DFT code's match a calculation with all the electrons."}, "notes": ["A Bader charge is not an oxidation state: in a salt it's usually smaller, and in an alloy it also counts how the atoms share the space.", "Our own script averages the atoms' charges, and gives any maximum of the density on a bond between two like atoms of a non-metal or metalloid to those atoms.", "The values leave out spin–orbit coupling.", "The remaining notes are on the crystal's structure and ground state.", "A partly filled 5f shell has several states in r²SCAN, and a calculation can end in one that is up to 0.1 eV per atom above the lowest, with another gap and another ranking of the magnetic orders.", "The ground state's moments on neptunium are the spins alone, without the orbital moments that spin–orbit coupling brings. The real moments on neptunium, and their order, may be quite different, or they may vanish.", "r²SCAN puts the filled 5f levels of neptunium too high and the empty ones too low, so the real gap may be much wider than r²SCAN's.", "The ground state's two gaps alone don't show whether spin–orbit coupling has inverted the bands.", "With spin–orbit coupling a gap in r²SCAN is usually too narrow, unless the bands are inverted, so it needn't be nearer the real one than the gap without.", "r²SCAN can choose the wrong magnetic order, or give one to a crystal that really has none."], "caution": "The crystal's structure or ground state is in some doubt; see the notes after the results.", "values": {"mean_charges_e": {"Na": 0.87, "Sc": 1.88, "Np": 1.87, "S": -1.37}, "mean_basin_volumes_Å3": {"Na": 9.5, "Sc": 10.8, "Np": 20.7, "S": 32.3}}, "structure": {"cell": {"a": 8.046, "c": 19.771}, "sites": [["Na", "3a", 0, 0, 0], ["Na", "9e", 0.5, 0, 0], ["Sc", "3b", 0, 0, 0.5], ["Np", "9d", 0.5, 0, 0.5], ["S", "6c", 0, 0, 0.2448], ["S", "18h", 0.1582, 0.8418, 0.5753]], "relaxed_in": "r²SCAN", "starting_structure": "a calculated one from the Alexandria database"}, "ground_state": {"method": "r²SCAN", "program": "our DFT code", "energy_above_hull_meV_per_atom": 14, "magnetic_order": "ferromagnetic", "kind_of_order_is_decided_in_this_method": false}, "notes_on_the_results": {"notes": ["The remaining notes are on the crystal's structure and ground state.", "The magnetic order is undecided, since the lowest states are too close to rank with confidence.", "The gap depends on the order: in r²SCAN and on the same k-points, another state, with opposed spins and no net moment, has a gap that is 0.12 eV wider."]}, "run_times": {"this_property": ["Our DFT code, r²SCAN single point with Bader charges (16 atoms, 128 k-points, spin-polarised): 67 s on 16 vCPUs (Intel Xeon)."]}}